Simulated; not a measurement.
{"material": "A free film of tetragonal (P4₂/nmc) Hf0.5Zr0.5O2 with (100) faces, 6 layers of cations thick, at its crystal's own lattice, bare", "series": ["A free film of tetragonal (P4₂/nmc) Hf0.5Zr0.5O2 with (100) faces, at its crystal's own lattice, bare. What changes is the thickness.", "A free film of a compound in the phase tetragonal (P4₂/nmc) with (100) faces, 6 layers of cations thick, at its crystal's own lattice, bare. What changes is the compound.", "A free film of Hf0.5Zr0.5O2 with faces that come from the fluorite cube's {110}, 6 layers of cations thick, at its crystal's own lattice, bare. What changes is the phase and its face."], "method": "Plane-wave PAW DFT in VASP 6.6.1, with static nuclei and a 600 eV cutoff, on a neutral periodic film of Hf6Zr6O24 with 14 Å of vacuum and a dipole correction. It was cut from the crystal's r²SCAN+rVV10 structure (indexed on a cell of 3.580, 3.580 and 5.181 Å at 90.0°, 90.0° and 90.0°), with a face of 5.181 × 7.160 Å at 90.0°. Hf and Zr fill alternate planes, which cross the film. Energies are on a 2×1 k-mesh that is shifted off Γ. Levels are on a 2×2 one with Γ, which can miss a band's edge, and so are HSE06's energies, as differences from r²SCAN+rVV10's. One-shot HSE06 is HSE06's energy and levels on r²SCAN+rVV10's orbitals, without self-consistency. There is no vibrational energy, substrate or electrode. The learned potential PET-MAD, with an electrostatic term of ours, relaxed 237 arrangements of a face on 1 cut between the layers of cations, with the inside held, and then 22 whole films. It also relaxed 16 starts made from the forms that like films take at another thickness or strain, in a smaller cell or in a like compound, or from its own with Hf and Zr exchanged. With steps from PET-MAD, r²SCAN+rVV10 relaxed 6 structures, and this is the lowest. The others ended +0.00, +0.00, +0.00, +0.00 and +0.00 eV from it. One that only DFT keeps may have little or no barrier against leaving its phase. No larger cell was searched, and no other phase unless this film or a like one fell into it. Every atom was free, with no symmetry. The other functionals' values are single points on that structure and on its crystal's. By our own marks, a film keeps its phase if at most a twentieth of its middle layers' bonds break, as few are new, and as vectors they lie within 0.3 Å of the crystal's on average, and keep 40% of the differences between their lengths. A bond that moves by over 1.2 Å counts as broken.", "known_errors": ["r²SCAN+rVV10's bare surface energies, as means over Wulff shapes, against 17 measured on oxides, nearly all by calorimetry on powders: 28% off on average (our mark is 25%), and 7 are too large in size; the changes between them are 79% off (mark 50%), and 37 of 49 go the right way. This missed our marks. The measurements disagree too: monoclinic ZrO2 has 3.45 J/m² by its heat of solution (Radha et al., 2009), and 1.93 by that of adsorbing water (Drazin and Castro, 2015).", "r²SCAN+rVV10's shifts of the outer atoms, against 18 from diffraction on TiO2, Al2O3, MgO and ZnO: 64% off on average (our mark is 40%), and 12 are too large in size; 16 of 18 have the right sign. This missed our marks.", "The crystals' ionisation energies in HSE06, one-shot or self-consistent, against 9 from photoemission on oxides and GaN: 7% off on average (our mark is 10%), and 3 are too large in size; the changes between them are 71% off (mark 50%), and 24 of 27 go the right way. This missed our marks.", "A search with twice the effort, from another seed, found a lower form, by over 0.02 J/m², in 0 of 40 bare films that keep their phase. The largest gain was 0.00 J/m², or 0% of their mean surface energy.", "The records give the forms so found, but a film with no such start may have missed as much.", "In PBEsol, Quantum ESPRESSO's energies for each area differ from VASP's by 1.1% on average, in 82 of our bare films.", "On average over the 306 of our bare Hf0.5Zr0.5O2 films that had both, one-shot HSE06 differs from self-consistent HSE06 by 0.2% in the energy for each area, +0.05 eV (+0.6%) in the ionisation energy and +0.13 eV (+2.4%) in the gap."], "doubts": ["Some of these results are doubtful; see the notes after them."], "thickness_at_the_crystal's_density_nm": 1.07, "r²SCAN+rVV10_phase": "Of the 64 bonds that its middle has as cut, it has broken 8, and it has made 0 new. As vectors they lie 0.44 Å from the crystal's, and have 124% of the differences between their lengths. The coordination there is 6.4. So it has left its phase, as it was cut. Of the compound's crystals that we calculated, each turned and strained to fit, the nearest to its middle is tetragonal (P4₂/nmc), with the atoms a root-mean-square 0.25 Å off, and the next is polar orthorhombic (Pca2₁), at 0.45 Å. That is no close fit.", "energies": {"about": "The film's energy over that of its crystal, for the area of its two faces, so it's their mean.", "excess_energy_J_per_m2": {"r²SCAN+rVV10": 1.558, "r²SCAN": 1.288, "PBEsol": 1.176, "LDA": 1.426, "one-shot HSE06": 1.143, "HSE06": 1.139, "spread_as_percent_of_the_main_value": 27}, "the_compound's_usual_phase": "monoclinic (P2₁/c)", "the_film's_energy_over_that_phase's_crystal_meV_per_cation": {"r²SCAN+rVV10": 695.6, "r²SCAN": 610.8, "PBEsol": 560.4, "LDA": 634.9, "one-shot HSE06": 566.4, "HSE06": 563.8}, "its_own_crystal's_part_of_that_meV_per_cation": {"r²SCAN+rVV10": 94.5, "r²SCAN": 113.7, "PBEsol": 106.7, "LDA": 84.5, "one-shot HSE06": 125.5, "HSE06": 124.3}}, "r²SCAN+rVV10_stress": {"about": "The film's stress beyond its crystal's, as the mean of its two faces. It's positive where a face would shrink, and x is along the cell's first axis.", "excess_stress_N_per_m": {"xx": -5.59, "yy": 8.59, "xy": -0.05}}, "levels_eV": {"the_top's_vacuum_over_the_bottom's": {"r²SCAN+rVV10": 0.0, "r²SCAN": 0.0, "PBEsol": 0.0, "LDA": 0.0, "HSE06": 0.0}, "about_the_edges": "Against the vacuum beside each face. The film's own edges are its last filled and first empty levels, wherever in the film they lie.", "the_film's_own_edges": {"r²SCAN+rVV10": {"top": {"ionisation_energy": 6.01, "electron_affinity": 1.97}, "bottom": {"ionisation_energy": 6.01, "electron_affinity": 1.97}, "gap": 4.04}, "one-shot HSE06": {"top": {"ionisation_energy": 6.77, "electron_affinity": 1.54}, "bottom": {"ionisation_energy": 6.77, "electron_affinity": 1.54}, "gap": 5.23}, "HSE06": {"top": {"ionisation_energy": 6.71, "electron_affinity": 1.59}, "bottom": {"ionisation_energy": 6.71, "electron_affinity": 1.59}, "gap": 5.12}}}, "r²SCAN+rVV10_structure": {"about": "Coordinations are Hoppe's effective ones, with their weighted bond lengths. An anion's charge is Bader's, with its hydrogens'. A face's anions are those down to 1.2 Å under its outer layer of cations.", "space_group_within_0.05_A": "P-1", "its_cut_leaves_two_like_faces": true, "the_crystal": {"coordination": 6.7, "bond_A": 2.15, "bader_charge_e": 2.68, "anions": ["8 O on 4 cations at 2.22 Å, -1.34 e"]}, "layers_of_cations_from_the_top": {"coordination": [5.6, 6.5, 6.4, 6.4, 6.5, 5.6], "bond_A": [2.107, 2.132, 2.118, 2.118, 2.132, 2.107], "bader_charge_e": [2.61, 2.64, 2.65, 2.65, 2.64, 2.61]}, "spacings_between_them_A": [1.151, 2.506, 1.262, 2.506, 1.151], "their_changes_from_the_crystal's_percent": [-35.7, 40.0, -29.5, 40.0, -35.7], "each_face's_anions_and_any_foreign_ones_inside": {"top": ["4 O on 3 cations at 2.14 Å, -1.31 e"], "bottom": ["4 O on 3 cations at 2.14 Å, -1.31 e"]}, "cell_A": [[5.181, 0.0, 0.0], [0.0, 7.16, 0.0], [0.0, 0.0, 23.4]], "fractional_positions": {"O": "0.3908 0.0038 0.7000; 0.3872 0.4964 0.6998; 0.9210 0.0025 0.6976; 0.9199 0.4973 0.6971; 0.4437 0.7526 0.6234; 0.4387 0.2476 0.6212; 0.9258 0.7529 0.6165; 0.9219 0.2473 0.6164; 0.7254 0.9968 0.5425; 0.7305 0.5032 0.5422; 0.2135 0.5027 0.5375; 0.2062 0.9978 0.5364; 0.2946 0.2526 0.4636; 0.2873 0.7476 0.4625; 0.7703 0.7471 0.4578; 0.7754 0.2535 0.4575; 0.5789 0.0030 0.3836; 0.5749 0.4975 0.3835; 0.0620 0.0027 0.3788; 0.0570 0.4978 0.3766; 0.5808 0.7530 0.3029; 0.5796 0.2477 0.3024; 0.1135 0.7539 0.3002; 0.1099 0.2465 0.3000", "Zr": "0.1691 0.7519 0.6838; 0.6567 0.4989 0.6341; 0.0120 0.2517 0.5270; 0.4888 0.9987 0.4730; 0.8440 0.7514 0.3659; 0.3316 0.4984 0.3162", "Hf": "0.1691 0.2486 0.6827; 0.6590 0.0012 0.6340; 0.0076 0.7488 0.5269; 0.4932 0.5015 0.4731; 0.8417 0.2491 0.3660; 0.3316 0.0017 0.3173"}}, "notes_on_the_results": {"doubts": ["This film has left the phase that it was cut from, so its values are those of what it became, and its energy for each area isn't that phase's surface energy. "]}, "run_times": ["a crystal's r²SCAN+rVV10 relaxation in VASP, with steps from PET-MAD, 6 runs (12 to 24 atoms): 246 to 776 s each on 16 vCPUs (AMD EPYC, Intel Xeon).", "a search of the faces with the learned potential PET-MAD, 2 runs (36 atoms): 186 to 268 s each on 16 vCPUs (AMD EPYC).", "a film's r²SCAN+rVV10 relaxation in VASP, with steps from PET-MAD, 9 runs (36 atoms): 265 to 2,171 s each on 16 vCPUs (AMD EPYC, Intel Xeon).", "relaxations with the learned potential PET-MAD, 3 runs (36 atoms): 55 to 106 s each on 8 vCPUs (AMD EPYC).", "a film's single points in VASP, in r²SCAN+rVV10, r²SCAN, PBEsol and the LDA, with Bader's charges by critic2 (36 atoms): 448 s on 16 vCPUs (AMD EPYC).", "a film's one-shot HSE06 single point in VASP, after one in r²SCAN+rVV10 (36 atoms): 346 s on 16 vCPUs (AMD EPYC).", "a film's HSE06 single point in VASP, after one in r²SCAN+rVV10 (36 atoms): 1,917 s on 32 vCPUs (Intel Xeon).", "a crystal's single points in VASP, in r²SCAN+rVV10, r²SCAN, PBEsol and the LDA, with Bader's charges by critic2 (12 atoms): 167 s on 8 vCPUs (AMD EPYC).", "a crystal's one-shot HSE06 single point in VASP, after one in r²SCAN+rVV10, 3 runs (12 atoms): 121 to 210 s each on 8 vCPUs (AMD EPYC, Intel Xeon).", "a crystal's HSE06 single point in VASP, after one in r²SCAN+rVV10, 3 runs (12 atoms): 929 to 1,375 s each on 32 vCPUs (AMD EPYC).", "a crystal's single points in VASP, in r²SCAN+rVV10, r²SCAN, PBEsol and the LDA, with Bader's charges by critic2, 2 runs (12 atoms): 173 to 322 s each on 16 vCPUs (AMD EPYC)."]}